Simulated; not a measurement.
{"formula": "Sc8RhSn2", "space_group": "Immm", "property": "magnetic ordering temperature, exchange couplings and magnons", "method": {"name": "r²SCAN linear response, with a classical Monte Carlo", "program": "The DFT code and UppASD 6.0.2"}, "notes": ["The spins are turned slightly, with all the electrons free to relax, and the energy is mapped on E = −Σ J e·e over pairs of unit vectors, so a positive J favours parallel spins.", "The model leaves out anisotropy, which can hold a collinear order against a small gain.", "The Curie–Weiss temperature is much rougher than an ordering temperature, and can have the wrong sign where couplings compete.", "A coupling's neighbours are the number of such pairs that an atom of its first site has, on average.", "An element's sites are numbered as they come in the structure.", "The values leave out spin–orbit coupling.", "The remaining notes are on the crystal's structure and ground state.", "r²SCAN can give a metal moments that are too large, or that the real one lacks, and can choose the wrong order."], "caution": "Some of these results are doubtful; see the notes after them.", "structure": {"cell": {"a": 5.064, "b": 6.564, "c": 14.759}, "sites": [["Sc", "4g", 0, 0.2518, 0], ["Sc", "4i", 0, 0, 0.1857], ["Sc", "8l", 0, 0.2414, 0.3696], ["Rh", "2b", 0, 0.5, 0.5], ["Sn", "4j", 0.5, 0, 0.3144]], "relaxed_in": "r²SCAN", "starting_structure": "a calculated one from the Alexandria database"}, "values": {"curie_temperature_K": null, "mean_field_temperature_K": null, "curie_weiss_temperature_K": 347, "model_keeps_the_order": false, "magnon_bandwidth_meV": null, "mean_spins_with_what_they_induce_μB": {"Sc1": 0.58, "Sc2": 1.08, "Sc3": 0.49}, "chief_couplings": [{"pair": "Sc2–Sc3", "distance_Å": 3.15, "neighbours": 2, "J_meV": 31.4}, {"pair": "Sc2–Sc3", "distance_Å": 3.15, "neighbours": 4, "J_meV": 15.9}, {"pair": "Sc3–Sc3", "distance_Å": 3.17, "neighbours": 1, "J_meV": 15.7}, {"pair": "Sc1–Sc3", "distance_Å": 3.18, "neighbours": 4, "J_meV": 5.4}, {"pair": "Sc1–Sc2", "distance_Å": 3.2, "neighbours": 2, "J_meV": 22.8}, {"pair": "Sc1–Sc1", "distance_Å": 3.26, "neighbours": 1, "J_meV": 32.3}, {"pair": "Sc1–Sc1", "distance_Å": 3.31, "neighbours": 1, "J_meV": -3.2}, {"pair": "Sc2–Sc2", "distance_Å": 5.06, "neighbours": 2, "J_meV": -15.7}, {"pair": "Sc2–Sc2", "distance_Å": 5.48, "neighbours": 1, "J_meV": -10.8}]}, "ground_state": {"method": "r²SCAN", "program": "dft", "energy_above_hull_meV_per_atom": 77, "magnetic_order": "ferromagnetic"}, "notes_on_the_results": {"notes": ["In this calculation it is a metal. The moment on Sn (0.11 μB) counts as induced, and not as a spin. Induced moments are by Hirshfeld's partitioning.", "All of one atom's couplings add up to: Sc1 +99.5, Sc2 +137, Sc3 +91.5 meV. The model fades them out between 12 and 24 Å, and each sum is of the faded ones, though the chief couplings are given whole.", "Cooled in UppASD, the model ends in a spiral with a period of about 30 Å, 2.0 meV per spin below this order. That gain is 3.7% of the cooled state's energy. In that state the Sc1–Sc2 pairs at 3.20 Å that are parallel in this order have a mean cosine of +0.59, and the Sc2–Sc3 pairs at 5.57 Å that are parallel in this order have a mean cosine of −0.29.", "In a classical Monte Carlo (UppASD) the cooled state orders at 304 K, against 479 K in mean field. Since that state isn't the collinear order that was calculated, neither of its temperatures is given as a value. Couplings from small turns may not hold so far from the calculated order, so they suggest only that turning some spins would lower it. Moments this small change their size as they turn, which the model leaves out, so the temperatures may be wrong by a factor of two or more.", "The response is on a k-mesh of 384 points, with a smearing of 0.1 eV.", "A metal's distant couplings converge slowly. In our test on 142 metals of up to 16 atoms, by the force theorem, a k-mesh 1.5 times as fine, with the couplings faded out by 36 Å, changed the mean-field temperature by a median 1%. It changed those stiffnesses and magnon speeds that we would give as values by a median 3%, and one in ten by over 14%, and it reversed the order's stability against small turns in 9 of the metals."]}, "run_times": {"this_property": ["r²SCAN single point (11 atoms, 64 k-points, spin-polarised, light settings): 18 s on 4 vCPUs (AMD EPYC).", "r²SCAN single point with exchange couplings (11 atoms, 384 k-points, spin-polarised): 9.8 min on 16 vCPUs (Intel Xeon).", "UppASD, classical Heisenberg Monte Carlo temperature scan with the model's ground state (8 spins and 7,503 couplings per cell, supercells of some thousands of spins): 8.1 min on 4 vCPUs (Intel Xeon).", "Together these used 3.2 vCPU-hours."]}}